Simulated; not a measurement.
{"step": "Al(N(CH3)3)* → Al* + N(CH3)3*", "face": "RuAl(110)", "about": "Part of a network of reactions for the thermal atomic layer deposition of RuAl on itself. The slab was cut from the crystal at rev-vdW-DF2's lattice (a = 2.993 Å), and is 6.3 Å thick, with its lowest 50% of atoms held and Al and Ru outermost. In rev-vdW-DF2 its surface energy is 42% above that of the lowest face that was tried, (100), at chemical potentials midway between those of the film's equilibria with its two neighbouring solids. In rev-vdW-DF2's tests of this slab with Cl, CO and an adatom, a finer k-mesh than the energies' moved an energy of adsorption by up to 0.007 eV (0.4%), a wider cell (where the site was the same) by 0.01 eV (0.6%), and more held layers by 0.05 eV (2.7%), where the percentages are of those energies' mean size. The clean slab has no moment in rev-vdW-DF2, but r²SCAN+rVV10 has a magnetic state that is 1 meV an atom lower, which isn't used.", "method": "Plane-wave PAW DFT in our DFT code. rev-vdW-DF2 made the structures and vibrations, from starts that learned potentials proposed, and r²SCAN+rVV10, optB88-vdW and RPBE are single points on those structures. optB88-vdW is close kin to rev-vdW-DF2, so their agreement shows little, and RPBE has no dispersion, so it binds large fragments too weakly. A star marks what is adsorbed. Each fragment is alone in its cell on a clean face, where a film that grows is crowded and rough. Energies are electronic, with no zero-point energy unless they say so. The slab is Al32Ru32, with its lowest 32 atoms held, in a cell of 1.01 nm² by 25 Å, with a dipole correction. Its k-mesh is 2×2 shifted for structures and 3×3 for energies, which are extrapolated from a Gaussian smearing of 0.2 eV. Each energy had a search for lower electronic states. rev-vdW-DF2's also tested for a magnet, and the other methods have spin only where it found one. Wavenumbers are with the slab held still, so by the reduced mass the stretch of a bond to one of its atoms is too low, by up to about half where that atom is much the lighter. Reactants and products are each at their lowest found, and apart, from runs that aren't among those timed here. Atoms count as bonded within 1.22 times the sum of their covalent radii plus 0.1 Å, and hollows of different stacking aren't told apart.", "search": "The learned potential PET-MAD began 18 scans and 40 guesses with the bonds half made, and refined the lowest, which it also tried at 24 other places. Another learned potential climbed from 32 copies of the lowest tops. DFT tried 4 of the lowest paths, and a lower one may exist. Moves between sites and conformers are taken to be faster than the step. One calculator jumped between all these structures, which is the likely cause of any warning on its trajectory's energy.", "known_errors": ["Against 15 barriers of small molecules on Ru, Rh, Ir and NiAl, derived from measurements (three are those of functionals that match molecular beams, one of them RPBE), the mean absolute error was 0.41 eV (46% of the mean size) in rev-vdW-DF2, 0.50 (55%) in r²SCAN+rVV10, 0.35 (39%) in optB88-vdW and 0.16 (18%) in RPBE. On average rev-vdW-DF2 put the 7 from the gas 0.56 eV (77%) too low, the 5 splittings on the surface 0.29 eV (31%) too low and the 3 recombinations 0.28 eV (22%) too high. In rev-vdW-DF2, 29 differences between them of over 0.2 eV (0.87 on average) were 58% off, and 86% had the right sign. So rev-vdW-DF2 missed our pass mark (0.2 eV and 25%, with differences under 50% off and 85% right in sign). RPBE met it. Trends between faces are barely tested. No measured case had a halogen, a precursor or a large ligand, or was on Mo or a silicide.", "In all 26 whole reactions that were checked against tabulated enthalpies (of metal halides, carbonyls and RuO₄), all four methods put the way from the gaseous precursor to the film too far uphill, by a mean 1.6 to 1.9 eV a molecule (47% to 57% of the mean size). Their spread doesn't show this error, and how it's shared among the steps is unknown.", "A random 162 steps were searched again on PET-MAD alone, about three times as hard and from another seed. In rev-vdW-DF2 its top was over 0.1 eV lower (about 14% of a typical barrier) in 24, and that much higher in 11. Only 10 of the lower ones were converged saddles that lead to the products, and those were at most 0.5 eV lower.", "As a test of the program alone, VASP made r²SCAN+rVV10 single points on the same structures for 1099 steps of smaller fragments without spin. Its barriers differed from our DFT code's by a mean 0.004 eV (0.6% of their mean size), and by at most 0.03."], "outcome": "The top is a saddle that was converged on DFT's forces, with a negative curvature along its mode. DFT relaxations from its two sides gave the structures before and after it. Those could stop at 0.05 eV/Å, so either may be a shelf and no true minimum.", "top_above_the_reactants_eV": {"rev-vdW-DF2": 0.77, "r²SCAN+rVV10": 0.89, "optB88-vdW": 0.73, "RPBE": 0.92, "range": "0.19 eV, 23% of their mean size (0.16 eV without RPBE)"}, "reaction_energy_eV": {"rev-vdW-DF2": 0.15, "r²SCAN+rVV10": 0.23, "optB88-vdW": 0.13, "RPBE": 0.55, "range": "0.42 eV, 158% of their mean size (0.10 eV without RPBE)", "signs": "agree"}, "rates": {"about": "By transition-state theory, at kT/h over the highest in free energy of the top and the two sides, with no tunnelling, diffusion or count of equivalent paths. Where two fragments meet, a constant is per site, and is to be multiplied by both coverages. The adsorbate's atoms vibrate harmonically on a rigid slab, with imaginary modes and those under 50 cm⁻¹ raised to that, which understates the entropy of what is loosely bound.", "°C": [200, 300, 400], "forward": {"rev-vdW-DF2_zero_point_change_to_the_top_eV": -0.09, "rev-vdW-DF2_prefactor_over_the_top_at_300_°C_per_s": "7.2e+12", "log10_rate_constant_per_s": {"rev-vdW-DF2": [5.6, 6.9, 7.8], "r²SCAN+rVV10": [4.3, 5.9, 6.9], "optB88-vdW": [6.1, 7.3, 8.2], "RPBE": [4.0, 5.6, 6.7], "range": [2.1, 1.7, 1.5], "range_without_RPBE": [1.8, 1.4, 1.3]}}, "backward": {"rev-vdW-DF2_zero_point_change_to_the_top_eV": -0.08, "rev-vdW-DF2_prefactor_over_the_top_at_300_°C_per_s": "2.5e+13", "log10_rate_constant_per_s": {"rev-vdW-DF2": [7.6, 8.7, 9.4], "r²SCAN+rVV10": [7.2, 8.3, 9.1], "optB88-vdW": [7.8, 8.8, 9.6], "RPBE": [10.3, 10.9, 11.3], "range": [3.1, 2.6, 2.2], "range_without_RPBE": [0.6, 0.5, 0.5]}}}, "in_rev-vdW-DF2": {"apart": {"Al(N(CH3)3)*": "Al to 2 Al and 2 Ru", "Al*": "Al to 2 Al and 2 Ru", "N(CH3)3*": "N to 1 Ru"}, "along_the_path": {"before": {"eV_against_the_top_on_the_structures_mesh": -0.78, "parting_Al1–N6_Å": 2.05, "bonded": "Al to 2 Al and 2 Ru"}, "top": {"eV_against_the_top_on_the_structures_mesh": 0.0, "parting_Al1–N6_Å": 3.87, "bonded": "Al to 2 Al and 2 Ru"}, "after": {"eV_against_the_top_on_the_structures_mesh": -0.63, "parting_Al1–N6_Å": 4.63, "bonded": "Al to 2 Al and 2 Ru; N to 1 Ru"}}, "at_the_top": {"bonds_to_the_slab_Å": {"Al1–Ru(s)": [2.41, 2.41], "Al1–Al(s)": [2.81, 2.84]}, "own_bonds_Å": {"C2–N6": 1.46, "N6–C7": 1.45, "N6–C11": 1.46}, "bader_charge_e": 0.91, "bader_charges_e": {"Al1": 0.94, "C2": 0.32, "N6": -0.96, "C7": 0.33, "C11": 0.33}, "work_function_eV": {"clean": 4.91, "with_it": 4.15}, "d_band_centre_of_the_bonded_atoms_when_clean_eV": -0.83, "largest_move_of_a_slab_atom_Å": 0.08, "wavenumbers_cm-1": "63i 44 62 67 89 123 153 214 254 273 284 303 360 410 422 813 1004 1022 1026 1059 1078 1149 1243 1256 1342 1382 1384 1410 1415 1424 1432 1442 1450 2657 2815 2819 2829 2939 2954 3002 3005 3007", "structure_Å": "Al1 0.00 0.00 1.84; C2 3.27 -3.70 3.46; H3 3.84 -3.77 4.41; H4 2.46 -4.44 3.48; H5 3.95 -3.96 2.63; N6 2.72 -2.37 3.24; C7 3.77 -1.38 3.09; H8 4.37 -1.60 2.17; H9 3.33 -0.37 3.00; H10 4.49 -1.37 3.94; C11 1.80 -2.02 4.32; H12 0.97 -2.74 4.35; H13 1.39 -1.01 4.15; H14 2.30 -2.02 5.31; Al(s) -1.70 1.21 -0.04; Al(s) 1.75 -1.23 -0.04; Ru(s) 0.93 1.27 0.02; Ru(s) -0.88 -1.29 0.01"}}, "run_times": ["a search for a fragment's poses with the learned potential PET-MAD (78 atoms): 489 s on 16 vCPUs (Intel Xeon).", "a search for a step's saddles with the learned potential PET-MAD (78 atoms): 700 s on 16 vCPUs (AMD EPYC).", "rev-vdW-DF2 search for a saddle and its ends in our DFT code, with the learned potential PET-MAD choosing the steps, 2 runs (78 atoms): 465 to 1,072 s each on 16 vCPUs (Intel Xeon).", "rev-vdW-DF2 relaxation of a slab in our DFT code (64 atoms): 22 s on 16 vCPUs (AMD EPYC).", "rev-vdW-DF2 single point on a slab in our DFT code, with a search for lower electronic states, 3 runs (64 to 78 atoms): 15 to 615 s each on 16 vCPUs (AMD EPYC, Intel Xeon).", "r²SCAN+rVV10 single point on a slab in our DFT code, with a search for lower electronic states, 2 runs (64 to 78 atoms): 202 to 203 s each on 16 vCPUs (Intel Xeon).", "optB88-vdW single point on a slab in our DFT code, with a search for lower electronic states, 2 runs (64 to 78 atoms): 29 to 83 s each on 16 vCPUs (AMD EPYC, Intel Xeon).", "RPBE single point on a slab in our DFT code, with a search for lower electronic states, 2 runs (64 to 78 atoms): 24 to 34 s each on 16 vCPUs (AMD EPYC).", "searches for saddles and their ends with a learned potential, and not DFT (78 atoms): 21 s on one shared H100.", "rev-vdW-DF2 force constants of an adsorbate by finite differences in our DFT code, 3 runs (78 atoms): 433 to 1,388 s each on 16 vCPUs (AMD EPYC, Intel Xeon)."]}